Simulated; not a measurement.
{"formula": "Lu1.5Bi0.5Sn2O7", "space_group": "Fd-3m", "property": "random alloy", "of": {"alloy": "(Lu1-xBix)2Sn2O7", "x": 0.25}, "method": {"name": "r²SCAN on a special quasirandom cell of 110 atoms, at 0 K and without the entropy of mixing; the gap is HSE06's without spin–orbit coupling, self-consistent on one k-point, plus what a dense mesh adds in the end members, and with degenerate band edges averaged", "program": "The DFT code, and icet 4.0 for the arrangement", "known_error": "In our tests on crystals other than halides to which it gave 4 to 6 eV, HSE06 missed 14 measured band gaps by 0.4 eV on average, nearly always too narrow, and 28 edges of absorption by as much, either way."}, "notes": ["In our tests two codes' mixing energies differed by up to 1.3 meV per atom, which here would be 0.04 eV in the interaction parameter.", "The distances are means over each shared site's 8 nearest atoms.", "Coordinates of k are in the reciprocal axes of the conventional cell."], "caution": "Some of these results are doubtful; see the notes after them.", "values": {"band_gap_eV": 4.51, "band_gap_with_spin_orbit_eV": 4.44, "gap_type": null, "bowing_at_this_x_eV": null, "end_members_gaps_in_this_structure_eV": {"Lu2Sn2O7": 4.42, "Bi2Sn2O7": 3.83}, "mixing_energy_meV_per_atom": -0.4, "interaction_parameter_eV_per_shared_site": -0.013, "formation_energy_eV_per_atom": -2.498, "density_g_per_cm3": 8.49, "volume_Å3_per_atom": 12.74, "volume_above_vegards_law_percent": 0.2, "mean_nearest_neighbour_distances_Å": {"Lu–O": 2.41, "Bi–O": 2.51}}, "structure": {"origin_choice": 2, "cell": {"a": 10.388}, "sites": [[{"Lu": 0.75, "Bi": 0.25}, "16c", 0, 0, 0], ["Sn", "16d", 0.5, 0.5, 0.5], ["O", "8a", 0.125, 0.125, 0.125], ["O", "48f", 0.4126, 0.125, 0.125]], "relaxed_in": "r²SCAN", "starting_structure": "one between the relaxed Lu2Sn2O7 and Bi2Sn2O7, both begun in the structure of Lu2Sn2O7, which is a calculated one from the Materials Project"}, "ground_state": {"method": "r²SCAN", "program": "dft", "energy_above_hull_meV_per_atom": 5}, "notes_on_the_results": {"notes": ["The gap lies 0.2 eV above the line between the end members', which may come from a distortion that they weren't free to make, or from so small a cell's lack of the clusters that would narrow it.", "The valence top has only 31% of its weight near k = (0.67, 0.67, 0), unlike an end member's, so the gap counts as neither direct nor indirect. It may be narrower in a larger cell.", "The gap with spin–orbit coupling is HSE06's, less the 0.07 eV that the coupling takes from r²SCAN's gap in this cell.", "The bowing has no value, since a band edge is unlike the end members'. Taken as they stand, the gaps would give −0.29 eV.", "That figure is of the gap from near k = (0.67, 0.67, 0) to Γ, which is 4.65 eV in Lu2Sn2O7 and 3.86 in Bi2Sn2O7.", "By a learned potential, Bi2Sn2O7 would distort in this structure and gain 19 meV per atom. Its energy and volume leave that out, while the alloy's cell was free to distort, so the mixing energy may be too low, and the departure from Vegard's law may be the distortion's.", "Among measured and predicted phases the hull is of Lu2Sn2O7 (Fd-3m) and Bi2Sn2O7 (Cc), and lies 5 meV per atom below the end members in this structure, from which the mixing energy is taken.", "The structure is the supercell's average, in Lu2Sn2O7's symmetry, and the atoms lie up to 0.25 Å from its sites. A learned potential took the relaxation's first steps, and DFT finished it.", "The formation energy is relative to rhombohedral Bi, hcp Lu (ferromagnetic in r²SCAN, unlike the real metal; the moments lower that metal by about 25 meV per Lu atom), grey Sn and O₂ molecules.", "Another structure of this formula, one built by analogy with a form of Y₃BiSn₄O₁₄, in space group R-3m, lies 2 meV per atom above the crystal, which counts as a tie, and has nearly the same volume."]}, "run_times": {"this_property": ["r²SCAN single point, 3 runs (22 atoms): from 4 s (3×3×3 k-mesh) to 10 s (4×4×4 k-mesh, spin-polarised) on 4 vCPUs (AMD EPYC), summing to 20 s.", "r²SCAN relaxation (22 atoms, 4×4×4 k-mesh, 4 steps): 8 s on 4 vCPUs (AMD EPYC).", "r²SCAN single point with band energies, 2 runs (22 atoms, 4×4×4 k-mesh): 5 s (bands at 2 k-points) and 8 s (bands at 20 k-points) on 4 vCPUs (AMD EPYC).", "r²SCAN+SOC single point with band energies (22 atoms, 3×3×3 k-mesh, bands at 6 k-points): 6 s on 16 vCPUs (AMD EPYC).", "The learned potential PET-MAD, first guess at the structure, which DFT may not use (22 atoms): 17 s on 4 vCPUs (AMD EPYC).", "r²SCAN single point, 5 runs (22 atoms): from 10 s (3×3×3 k-mesh, spin-polarised) to 18 s (40 k-points) on 4 vCPUs (AMD EPYC), summing to 70 s.", "r²SCAN relaxation, 3 runs (22 atoms, 3×3×3 k-mesh): from 8 s (2 steps) to 13 s (6 steps) on 4 vCPUs (AMD EPYC), summing to 33 s.", "r²SCAN relaxation (110 atoms, 2×2×2 k-mesh, 9 steps): 2.3 min on 16 vCPUs (AMD EPYC).", "r²SCAN single point with band energies, 5 runs (22 atoms): from 8 s (3×3×3 k-mesh, bands at 6 k-points) to 14 s (3×3×3 k-mesh, bands at 21 k-points) on 4 vCPUs (AMD EPYC), summing to 50 s.", "r²SCAN single point with band energies (110 atoms, 1 k-point, bands at 20 k-points): 1.9 min on 16 vCPUs (AMD EPYC).", "The learned potential PET-MAD, relaxations of the shaken end members, with the choice of their supercell (110 atoms): 2.7 min on 4 vCPUs (AMD EPYC).", "HSE06 single point with band energies, 4 runs (22 atoms, bands at 4 k-points): from 15 s (16 k-points) to 33 s (5 k-points) on 16 vCPUs (AMD EPYC), summing to 1.8 min.", "icet and the learned potential PET-MAD, search for a special quasirandom structure, and its relaxation to start DFT from (110 atoms): 53 s on 4 vCPUs (Intel Xeon).", "r²SCAN+SOC single point with band energies, 2 runs (22 atoms, 5 k-points, bands at 4 k-points): 23 to 24 s each on 4 vCPUs (AMD EPYC).", "r²SCAN+SOC single point with band energies (110 atoms, 1 k-point, bands at 2 k-points): 2.3 min on 16 vCPUs (AMD EPYC).", "HSE06 single point with unfolded bands (110 atoms, 1 k-point, bands at 4 k-points): 53 min on 16 vCPUs (AMD EPYC).", "Together these used 17 vCPU-hours.", "Of these, the runs added for a random alloy's supercell (methods run: r²SCAN, a learned potential, HSE06, r²SCAN+SOC) used 17 vCPU-hours.", "A calculation may also rest on runs that weren't added for it.", "Its runs, timed or not, include those on its pure end members."]}}